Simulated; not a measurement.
{"formula": "Ca5MnO6", "space_group": "C2/m", "property": "lattice thermal conductivity", "of": {"temperature_K": 300}, "method": {"name": "the phonons' Boltzmann equation with three-phonon, four-phonon and isotope scattering but none by spins, and wave-like tunnelling between branches, on forces from r²SCAN+U", "program": "The DFT code, phono3py 4.13 and FourPhonon 1.3, with our own scripts for the force constants", "known_error": "In our test of r²SCAN near 300 K on 7 crystals with such strongly damped phonons, it was typically a factor of 1.4 from the measured value, and mostly too low. None of those was a metal or a magnet, or held hydrogen."}, "notes": ["The crystal is taken as perfectly ordered, and any mixing of its elements on one kind of site, as in a solid solution, would usually lower the conductivity, and greatly if their masses differ widely.", "The conductivity is a mean over directions, for the perfect lattice as it is at 0 K, whether or not that survives to this temperature.", "The force constants were fitted to the forces in 58 randomly displaced supercells, with Born charges found by perturbation theory with PBEsol+U, on the crystal as relaxed in that, with a U of 3.9 eV on Mn.", "The strongest bonds set the cubic forces' share, which says little of a loosely held atom.", "The carriers' medians are weighted by the heat that each mode carries, and that of the free path needn't be the product of the other two. These medians follow whichever modes still carry the heat, so more scattering can raise them.", "Branches are counted from the lowest at each wavevector.", "The phonons' mesh has 810 wavevectors, and a listed mode's share of the heat is that of all its equivalent wavevectors together. The modes nearest Γ also stand for the longer waves that the mesh misses, so their shares, and those of the lowest frequencies, depend on the mesh. The four-phonon rates are sampled at random, so the lifetime and share of a mode that is scattered mostly that way can be far off.", "Tunnelling between branches is in the conductivity, and is left out of the shares of the heat and of the medians.", "This cell is nearly made up of copies of a smaller one, whose branches it folds together, so tunnelling's share isn't settled. In our test, on structures that a learned potential relaxed and with its forces, practically pure MgO, Si and AlN in cells of 16 to 64 atoms got 11 to 25% less conductivity than in their own cells, and up to 22% of it counted as tunnelling, against under 1%.", "An element's sites are numbered in the order in which the structure lists them.", "The heat capacity and the diffusivity too are the vibrations' alone.", "Wavevectors q are in the reciprocal axes of the conventional cell.", "The remaining notes are on the crystal's structure and ground state.", "In our tests on oxides of divalent Mn or Ni, the gap in r²SCAN with a U was mostly too narrow, by up to 1.8 eV.", "r²SCAN+U can choose the wrong magnetic order, or give one to a crystal that really has none."], "caution": "Some of these results are doubtful; see the notes after them.", "values": {"conductivity_W_per_m_K": 5.4, "conductivity_by_axis_W_per_m_K": {"a": 4.6, "b": 6.4, "c": 5.1}, "isotopically_pure_conductivity_W_per_m_K": 5.4, "conductivity_in_100_nm_grains_W_per_m_K": 4.1, "conductivity_by_axis_within_one_100_nm_grain_W_per_m_K": {"a": 3.4, "b": 5.0, "c": 3.9}, "frequency_below_which_heat_is_carried_in_100_nm_grains_cm-1": {"50%": 185, "90%": 344}, "percent_of_heat_by_the_lowest_three_branches_in_100_nm_grains": 37, "lattice_thermal_diffusivity_mm2_per_s": 2.0, "isochoric_heat_capacity_MJ_per_m3_K": 2.63, "heat_carriers": {"median_free_path_nm": 8.2, "median_speed_km_per_s": 3.8, "median_lifetime_ps": 2.6, "percent_of_heat_capacity_that_carries_half_the_heat": 1.4}, "frequency_below_which_heat_is_carried_cm-1": {"50%": 100, "90%": 319}, "percent_of_heat_by_frequency_cm-1": {"0 to 50": 21, "50 to 100": 29, "100 to 150": 5, "150 to 200": 13, "200 to 250": 15, "250 to 300": 5, "300 to 350": 6, "350 to 400": 2, "400 to 450": 3, "over 450": 2}, "percent_of_heat_by_branch": {"1": 10, "2": 29, "3": 14, "4": 3, "5": 3, "6": 3, "7 to 36": 39}, "modes_that_carry_the_most_heat": [{"branch": 2, "at": "q = (0, 1/15, 0)", "equivalent_wavevectors": 2, "frequency_cm-1": 31, "speed_km_per_s": 4.6, "lifetime_ps": 90, "percent_of_heat": 4.9}, {"branch": 3, "at": "q = (1/3, 0, 0)", "equivalent_wavevectors": 2, "frequency_cm-1": 53, "speed_km_per_s": 7.7, "lifetime_ps": 31, "percent_of_heat": 4.5}, {"branch": 2, "at": "q = (1/3, 1/15, −1/9)", "equivalent_wavevectors": 4, "frequency_cm-1": 47, "speed_km_per_s": 4.4, "lifetime_ps": 39, "percent_of_heat": 3.3}, {"branch": 2, "at": "q = (0, 0, 1/9)", "equivalent_wavevectors": 2, "frequency_cm-1": 31, "speed_km_per_s": 4.5, "lifetime_ps": 54, "percent_of_heat": 2.7}, {"branch": 3, "at": "q = (1/3, 0, −1/9)", "equivalent_wavevectors": 2, "frequency_cm-1": 61, "speed_km_per_s": 7.7, "lifetime_ps": 16, "percent_of_heat": 2.4}, {"branch": 2, "at": "q = (1/3, 1/15, 0)", "equivalent_wavevectors": 4, "frequency_cm-1": 44, "speed_km_per_s": 4.5, "lifetime_ps": 24, "percent_of_heat": 2.1}, {"branch": 3, "at": "q = (0, 1/15, 0)", "equivalent_wavevectors": 2, "frequency_cm-1": 51, "speed_km_per_s": 7.5, "lifetime_ps": 12, "percent_of_heat": 1.7}, {"branch": 1, "at": "q = (0, 0, 1/9)", "equivalent_wavevectors": 2, "frequency_cm-1": 31, "speed_km_per_s": 4.5, "lifetime_ps": 33, "percent_of_heat": 1.7}], "heat_capacity_weighted_anharmonic_linewidth_percent_of_frequency": 4.0, "cubic_forces_at_classical_thermal_displacements_percent_of_harmonic": 14, "four_phonon_percent_of_heat_carrying_phonons_scattering": 19, "tunnelling_percent_of_conductivity": null}, "structure": {"cell": {"a": 17.358, "b": 3.354, "c": 5.802, "beta": 109.39}, "sites": [["Ca", "2a", 0, 0, 0], ["Ca", "4i", 0.1647, 0, 0.8299], ["Ca", "4i", 0.335, 0, 0.6657], ["Mn", "2d", 0, 0.5, 0.5], ["O", "4i", 0.0793, 0, 0.4197], ["O", "4i", 0.2491, 0, 0.2521], ["O", "4i", 0.418, 0, 0.0893]], "relaxed_in": "r²SCAN+U (U = 1.7 eV on Mn)", "starting_structure": "a calculated one from the Materials Project"}, "ground_state": {"method": "r²SCAN+U", "program": "dft", "energy_above_hull_meV_per_atom": 16, "magnetic_order": "antiferromagnetic"}, "notes_on_the_results": {"notes": ["The forces are those of the antiferromagnetic state that was calculated, at 0 K. Its spins then have less symmetry than the crystal, so the fit averages the force constants over their domains, and misses the harmonic forces by 0.7%. Heat that the spins carry is left out, and so is their scattering of phonons. That scattering would lower the lattice's part, above all where the spins are disordered. In our test at 300 K, MnF₂, MnO and MnTe, and NiO and Fe₂O₃ with a U, came out at 0.7 to 1.4 times their measured conductivities, but Cr₂O₃ at 3.4 times.", "The conductivity would be 25% higher without four-phonon scattering, and 1% lower in the relaxation-time approximation.", "Our own correction for the longest sound waves, which phono3py's mesh samples poorly, gives 12% of the conductivity.", "The grains' walls are taken to scatter every phonon. The conductivity in grains includes 0.67 W/(m K) of tunnelling, which was calculated again with the walls' scattering added to the modes' widths. The values by axis within one grain include tunnelling.", "Tunnelling isn't calculated again for the mean values without four-phonon scattering and with one isotope of each element, but is held at 0.67 W/(m K).", "By the fitted force constants, the lowest optical mode at Γ is 98 cm⁻¹, moving the atoms mostly along b, with 80% of its kinetic energy on Mn and 14% on Ca (12% on Ca3); and the lowest mode of the waves that double the cell, at the zone-boundary point q = (1, 0, 0), is 76 cm⁻¹, moving the atoms mostly along b, with 75% of its kinetic energy on Mn and 19% on Ca. A mode can be low because its atoms are heavy, so these shares needn't show which atom is held most loosely.", "At 300 K its phonons are strongly damped. Heat then also shifts their frequencies, which is left out, and can change the value by a third or more.", "A separate calculation of its harmonic spectrum, by frozen waves, found no imaginary mode at its own wavevectors."]}, "run_times": {"this_property": ["Drawing of randomly displaced supercells: 2 s on 4 vCPUs (Intel Xeon).", "r²SCAN+U single point, 24 runs (spin-polarised): from 13 s to 76 s (both of those: 120 atoms, 2 k-points) on 16 vCPUs, summing to 13 min.", "r²SCAN+U single point, 10 runs (spin-polarised): from 3 s (72 atoms, 4 k-points) to 5 s (120 atoms, 6 k-points) on one H100 GPU, summing to 41 s.", "r²SCAN+U single point, 28 runs (spin-polarised): from 43 s (72 atoms, 4 k-points) to 2.2 min (96 atoms, 4 k-points) on 4 vCPUs, summing to 32 min.", "PBEsol+U single point (24 atoms, 36 k-points, spin-polarised): 15 s on 4 vCPUs (AMD EPYC 9R45).", "PBEsol+U single point (24 atoms, 144 k-points, spin-polarised): 3 s on one H100 GPU.", "PBEsol+U relaxation (24 atoms, 36 k-points, spin-polarised, 5 steps): 18 s on 16 vCPUs (AMD EPYC).", "PBEsol+U single point with band energies, 2 runs (24 atoms, 144 k-points, spin-polarised): 34 s (bands at 60 k-points) and 37 s (bands at 145 k-points) on 16 vCPUs (AMD EPYC).", "PBEsol+U DFPT permittivity and Born charges with their ground state (24 atoms, 36 k-points, further k-points of its own for the field's response, spin-polarised): 6 s on one H100 GPU.", "phono3py and FourPhonon, phonon Boltzmann transport with three-phonon scattering and randomly sampled four-phonon processes, after a fit of force constants to given forces (12 atoms, 810 three-phonon q-points): 8.2 min on 16 vCPUs (AMD EPYC).", "Together these used 8.1 vCPU-hours and 50 s of an H100."]}}